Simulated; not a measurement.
{"formula": "CuCo2(AsO4)2", "space_group": "P-1", "property": "relaxed structure and formation energy", "method": {"name": "r²SCAN+U (U = 3 eV on Cu and 2.3 eV on Co)", "program": "dft", "known_error": "On oxides, oxysalts and halides of mono- and divalent Cu in our tests, each left out of the fit of its elements' energies, it missed measured formation enthalpies by 0.02 eV per atom on average. Its competing phases and elements may have used one too. Put on one zero, their energies agreed within 0.13 meV per atom in nine of ten, but about one magnetic run in fifty ended in another state."}, "notes": ["The hull is built from a list of measured and predicted phases of these elements, in the same method. Most of those were relaxed by a learned potential and then loosely by DFT, which in a few left the potential's cell as it was.", "The energies of the metals with a U, and of O₂, F₂ and Cl₂, each have a shift that is fitted to measured formation enthalpies.", "A label such as O1 counts that element's sites, in the structure's order.", "The formation energy is relative to Cu's fitted energy, Co's fitted energy, black As (not its usual form) and O₂'s fitted energy.", "Our list of phases has no other structure of this formula, so none was compared.", "Its gap is called direct or indirect in the zone of the magnetic cell, which is twice as large as the crystal's primitive cell and folds its bands.", "In our tests on ten oxides and oxychlorides of divalent Cu, the gap in r²SCAN with a U missed measured ones by 0.4 eV on average, and was from 1.0 too narrow to 0.4 too wide.", "r²SCAN+U can choose the wrong magnetic order, or give one to a crystal that really has none.", "Where Cu is beyond divalent, the gap and the moments can be false: r²SCAN with a U gave both to LaCuO₃, whose films are paramagnetic metals (Wang et al., arXiv:2504.07369, 2025)."], "caution": "Some of these results are doubtful; see the notes after them.", "structure": {"cell": {"a": 5.043, "b": 5.323, "c": 6.671, "alpha": 70.57, "beta": 86.41, "gamma": 68.32}, "sites": [["Cu", "1a", 0, 0, 0], ["Co", "2i", 0.2775, 0.2357, 0.3227], ["As", "2i", 0.3653, 0.3583, 0.7839], ["O", "2i", 0.1401, 0.6919, 0.6605], ["O", "2i", 0.2341, 0.2061, 0.0146], ["O", "2i", 0.3111, 0.6317, 0.1635], ["O", "2i", 0.4042, 0.1527, 0.6281]], "relaxed_in": "r²SCAN+U (U = 3 eV on Cu and 2.3 eV on Co)", "before_relaxation": {"source": "a calculated one from the Open Quantum Materials Database", "space_group": "P-1", "cell": {"a": 5.02, "b": 5.349, "c": 6.517, "alpha": 68.87, "beta": 84.58, "gamma": 68.7}, "sites": [["Cu", "1a", 0, 0, 0], ["Co", "2i", 0.2632, 0.2289, 0.3316], ["As", "2i", 0.3688, 0.3563, 0.7801], ["O", "2i", 0.1522, 0.6919, 0.6317], ["O", "2i", 0.2221, 0.2116, 0.0252], ["O", "2i", 0.3033, 0.634, 0.1682], ["O", "2i", 0.3877, 0.1311, 0.6407]]}}, "values": {"formation_energy_eV_per_atom": -1.358, "energy_above_hull_meV_per_atom": 0, "band_gap_eV": 1.8, "gap_is_direct": false, "least_direct_gap_eV": 1.91, "density_g_per_cm3": 4.87, "volume_Å3_per_atom": 12.04, "magnetic_order": "antiferromagnetic", "kind_of_order_is_decided_in_this_method": true, "net_moment_μB_per_formula_unit": 0.0, "dimensions_of_bonding": 3, "is_polar": false, "nearest_neighbours_Å": {"As–O": 1.67, "Cu–O": 1.91, "Co–O": 2.0}, "neighbours": {"Cu": "4 O (2 at 1.91 and 2 at 2.00 Å) [CuO₄ square]", "Co": "5 O at 2.00 to 2.14 Å [distorted CoO₅ trigonal bipyramid]", "As": "4 O (1 at 1.67, 2 at 1.70 and 1 at 1.71 Å) [AsO₄ tetrahedron]", "O1": "1 As at 1.67 Å and 1 Co at 2.00 Å (As–O–Co 117°)", "O2 and O3": "1 As at 1.70 to 1.71 Å, 1 Cu at 1.91 to 2.00 Å and 1 Co at 2.09 to 2.14 Å", "O4": "1 As at 1.70 Å and 2 Co at 2.03 Å"}, "shortest_distances_of_other_pairs_Å": {"Co–Co": 3.08, "Cu–Co": 3.41}, "lowest_mixture_of_other_formulas": [{"formula": "Co3(AsO4)2", "space_group": "P2_1/c", "share_of_atoms": 0.667, "formation_energy_eV_per_atom": -1.437, "structure_is_from": "the Materials Project"}, {"formula": "Cu3(AsO4)2", "space_group": "P2_1/c", "share_of_atoms": 0.333, "formation_energy_eV_per_atom": -1.177, "structure_is_from": "the Materials Project"}], "energy_above_that_mixture_meV_per_atom": -7}, "notes_on_the_results": {"notes": ["DFT reaches this structure both by itself and after a learned potential has taken the relaxation's first steps. No distortion of lower symmetry was looked for, except any that an order of spins or orbitals brings, so the crystal may be unstable against one.", "Occupations of the d shells' natural orbitals, out of 1 for each spin, with U = 2.3 eV on Co and 3 eV on Cu: Cu, majority 1.00 × 3, 0.99, 0.98 and minority 1.00 × 3, 0.98, 0.32; Co, majority 1.00 × 2, 0.99 × 3 and minority 1.00, 0.99, 0.11, 0.08, 0.05.", "The electrons with a U may settle in several states, and this is the lowest that a search found in this cell."]}, "run_times": {"relaxation_and_ground_state": ["The learned potential PET-OMat, first guess at the structure, which DFT may not use (13 atoms): 15 s on 4 vCPUs (AMD EPYC).", "r²SCAN+U single point, 28 runs (spin-polarised): from 9 s (26 atoms, 24 k-points, light settings) to 59 s (26 atoms, 160 k-points) on 16 vCPUs (AMD EPYC), summing to 8.9 min.", "r²SCAN+U single point, 10 runs (13 atoms): from 16 s (75 k-points, light settings) to 43 s (75 k-points, spin-polarised, light settings) on 4 vCPUs (AMD EPYC), summing to 4.9 min.", "r²SCAN+U search for the lowest filling of the orbitals, 3 runs (spin-polarised, light settings): from 25 s (26 atoms, 9 k-points) to 1.8 min (13 atoms, 18 k-points) on 4 vCPUs (AMD EPYC), summing to 3.9 min.", "r²SCAN+U relaxation, 4 runs (spin-polarised): from 16 s (13 atoms, 48 k-points, 7 steps) to 32 s (26 atoms, 32 k-points, 5 steps) on 16 vCPUs (AMD EPYC), summing to 84 s.", "r²SCAN+U single point with band energies, 2 runs (26 atoms, 160 k-points, spin-polarised): 60 s (bands at 45 k-points) and 72 s (bands at 130 k-points) on 16 vCPUs (AMD EPYC).", "Together these used 3.9 vCPU-hours."]}}